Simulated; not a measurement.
{"formula": "Bi2NiMnO6", "space_group": "C2/c", "property": "lattice thermal conductivity", "of": {"temperature_K": 600}, "method": {"name": "the phonons' Boltzmann equation with three-phonon, four-phonon and isotope scattering but none by spins, and wave-like tunnelling between branches, on forces from r²SCAN+U", "program": "The DFT code, phono3py 4.13 and FourPhonon 1.3, with our own scripts for the force constants", "known_error": "In our test of r²SCAN near 300 K on 7 crystals with such strongly damped phonons, it was typically a factor of 1.4 from the measured value, and mostly too low. None of those was a metal or a magnet, or held hydrogen."}, "notes": ["The crystal is taken as perfectly ordered, and any mixing of its elements on one kind of site, as in a solid solution, would usually lower the conductivity, and greatly if their masses differ widely.", "The conductivity is a mean over directions, for the perfect lattice as it is at 0 K, whether or not that survives to this temperature.", "The force constants were fitted to the forces in 70 randomly displaced supercells, with Born charges found by perturbation theory with PBEsol+U, on the crystal as relaxed in that, with a U of 3.9 eV on Mn and 6.2 eV on Ni.", "The forces are those of the ferromagnetic state that was calculated, at 0 K. Heat that the spins carry is left out, and so is their scattering of phonons. That scattering would lower the lattice's part, above all where the spins are disordered. In our test at 300 K, MnF₂, MnO and MnTe, and NiO and Fe₂O₃ with a U, came out at 0.7 to 1.4 times their measured conductivities, but Cr₂O₃ at 3.4 times.", "The strongest bonds set the cubic forces' share, which says little of a loosely held atom.", "The carriers' medians are weighted by the heat that each mode carries, and that of the free path needn't be the product of the other two. These medians follow whichever modes still carry the heat, so more scattering can raise them.", "Branches are counted from the lowest at each wavevector.", "The phonons' mesh has 350 wavevectors, and a listed mode's share of the heat is that of all its equivalent wavevectors together. The modes nearest Γ also stand for the longer waves that the mesh misses, so their shares, and those of the lowest frequencies, depend on the mesh. The four-phonon rates are sampled at random, so the lifetime and share of a mode that is scattered mostly that way can be far off.", "Tunnelling between branches is in the conductivity, and is left out of the shares of the heat and of the medians.", "The grains' walls are taken to scatter every phonon. The values by axis within one grain have the bulk crystal's tunnelling.", "The heat capacity and the diffusivity too are the vibrations' alone.", "Wavevectors q are in the reciprocal axes of the conventional cell.", "The vibrations are calculated without spin–orbit coupling, which can shift them with such heavy atoms.", "The remaining notes are on the crystal's structure and ground state.", "In our tests on oxides, the gap in r²SCAN with a U missed measured ones by 0.5 eV on average, and was about as often too wide as too narrow.", "r²SCAN+U can choose the wrong magnetic order, or give one to a crystal that really has none."], "caution": "Some of these results are doubtful; see the notes after them.", "structure": {"cell": {"a": 9.479, "b": 5.432, "c": 9.583, "beta": 107.8}, "sites": [["Bi", "8f", 0.1324, 0.2206, 0.6248], ["Ni", "4e", 0, 0.2379, 0.25], ["Mn", "4c", 0.25, 0.25, 0], ["O", "8f", 0.0912, 0.1938, 0.0819], ["O", "8f", 0.1512, 0.0382, 0.8426], ["O", "8f", 0.1604, 0.4648, 0.3862]], "relaxed_in": "r²SCAN+U (U = 2.4 eV on Ni and 1.7 eV on Mn)", "starting_structure": "a calculated one from the Materials Project"}, "values": {"conductivity_W_per_m_K": 1.5, "conductivity_by_axis_W_per_m_K": {"a": 1.6, "b": 1.5, "c": 1.5}, "isotopically_pure_conductivity_W_per_m_K": 1.5, "conductivity_in_100_nm_grains_W_per_m_K": 1.4, "conductivity_by_axis_within_one_100_nm_grain_W_per_m_K": {"a": 1.4, "b": 1.4, "c": 1.4}, "frequency_below_which_heat_is_carried_in_100_nm_grains_cm-1": {"50%": 52, "90%": 270}, "percent_of_heat_by_the_lowest_three_branches_in_100_nm_grains": 56, "lattice_thermal_diffusivity_mm2_per_s": 0.46, "isochoric_heat_capacity_MJ_per_m3_K": 3.32, "heat_carriers": {"median_free_path_nm": 8.0, "median_speed_km_per_s": 2.3, "median_lifetime_ps": 4.2, "percent_of_heat_capacity_that_carries_half_the_heat": 0.43}, "frequency_below_which_heat_is_carried_cm-1": {"50%": 43, "90%": 231}, "percent_of_heat_by_frequency_cm-1": {"0 to 50": 56, "50 to 100": 16, "100 to 150": 8, "150 to 200": 6, "200 to 250": 4, "250 to 300": 2, "300 to 350": 1, "350 to 400": 1, "400 to 450": 1, "over 450": 4}, "percent_of_heat_by_branch": {"1": 17, "2": 29, "3": 18, "4": 2, "5": 2, "6": 1, "7 to 60": 31}, "modes_that_carry_the_most_heat": [{"branch": 3, "at": "q = (1/5, 0, 0)", "equivalent_wavevectors": 2, "frequency_cm-1": 37, "speed_km_per_s": 4.7, "lifetime_ps": 12, "percent_of_heat": 5.1}, {"branch": 3, "at": "q = (0, 0, 1/5)", "equivalent_wavevectors": 2, "frequency_cm-1": 38, "speed_km_per_s": 4.9, "lifetime_ps": 10, "percent_of_heat": 4.7}, {"branch": 2, "at": "q = (1/5, 0, −1/5)", "equivalent_wavevectors": 2, "frequency_cm-1": 25, "speed_km_per_s": 2.7, "lifetime_ps": 32, "percent_of_heat": 4.5}, {"branch": 2, "at": "q = (1/5, 0, 0)", "equivalent_wavevectors": 2, "frequency_cm-1": 20, "speed_km_per_s": 2.6, "lifetime_ps": 22, "percent_of_heat": 2.8}, {"branch": 3, "at": "q = (1/5, 0, −1/5)", "equivalent_wavevectors": 2, "frequency_cm-1": 43, "speed_km_per_s": 4.6, "lifetime_ps": 6.6, "percent_of_heat": 2.7}, {"branch": 2, "at": "q = (0, 1/7, 0)", "equivalent_wavevectors": 2, "frequency_cm-1": 25, "speed_km_per_s": 2.7, "lifetime_ps": 14, "percent_of_heat": 2.5}, {"branch": 2, "at": "q = (0, 0, 1/5)", "equivalent_wavevectors": 2, "frequency_cm-1": 21, "speed_km_per_s": 2.8, "lifetime_ps": 17, "percent_of_heat": 2.4}, {"branch": 1, "at": "q = (0, 1/7, 0)", "equivalent_wavevectors": 2, "frequency_cm-1": 23, "speed_km_per_s": 2.6, "lifetime_ps": 13, "percent_of_heat": 2.3}], "heat_capacity_weighted_anharmonic_linewidth_percent_of_frequency": 7.7, "cubic_forces_at_classical_thermal_displacements_percent_of_harmonic": 21, "four_phonon_percent_of_heat_carrying_phonons_scattering": 22, "tunnelling_percent_of_conductivity": 43}, "ground_state": {"method": "r²SCAN+U", "program": "dft", "energy_above_hull_meV_per_atom": 15, "magnetic_order": "ferromagnetic"}, "notes_on_the_results": {"notes": ["The conductivity would be 19% higher without four-phonon scattering, and unchanged in the relaxation-time approximation.", "Our own correction for the longest sound waves, which phono3py's mesh samples poorly, gives 10% of the conductivity.", "Tunnelling isn't calculated again for the mean values without four-phonon scattering, with one isotope of each element and in grains, but is held at 0.66 W/(m K).", "By the fitted force constants, the lowest optical mode at Γ is 63 cm⁻¹, with 85% of its kinetic energy on Bi; and the lowest mode of the waves that double the cell, at q = (0, 0, 1/2), is 43 cm⁻¹, with 82% of its kinetic energy on Bi.", "At 600 K its phonons are strongly damped. Heat then also shifts their frequencies, which is left out, and can change the value by a third or more.", "A separate calculation of its harmonic spectrum, by frozen waves, found no imaginary mode at its own wavevectors.", "The remaining notes are on the crystal's structure and ground state.", "The crystal's relaxation began in space group C2 with 20 atoms in the primitive cell, and ended within 0.03 Å of the higher symmetry of space group C2/c.", "The gap depends on the magnetic order: on the k-points of the final runs in r²SCAN+U, an order with opposed spins at +13.3 meV per Ni or Mn atom has a gap about 0.3 eV wider than the given order's."]}, "run_times": {"this_property": ["Drawing of randomly displaced supercells: 2 s on 4 vCPUs (AMD EPYC).", "r²SCAN+U single point, 74 runs (spin-polarised): from 27 s (60 atoms, 2×2×2 k-mesh) to 3.6 min (100 atoms, 18 k-points) on 16 vCPUs (AMD EPYC), summing to 88 min.", "PBEsol+U single point (20 atoms, 48 k-points, spin-polarised): 29 s on 4 vCPUs (AMD EPYC).", "PBEsol+U single point (20 atoms, 192 k-points, spin-polarised): 16 s on 16 vCPUs (AMD EPYC).", "PBEsol+U relaxation (20 atoms, 48 k-points, spin-polarised, 9 steps): 34 s on 16 vCPUs (AMD EPYC).", "PBEsol+U single point with band energies, 2 runs (20 atoms, 192 k-points, spin-polarised): 20 s (bands at 29 k-points) and 34 s (bands at 162 k-points) on 16 vCPUs (AMD EPYC).", "PBEsol+U DFPT permittivity and Born charges with their ground state (20 atoms, 96 k-points, 640-point k-mesh for the field's response in a reduced basis, spin-polarised): 13 min on 32 vCPUs (AMD EPYC).", "phono3py and FourPhonon, phonon Boltzmann transport with three-phonon scattering and randomly sampled four-phonon processes, after a fit of force constants to given forces (20 atoms, 350 three-phonon q-points): 5.5 min on 16 vCPUs (Intel Xeon).", "Together these used 33 vCPU-hours."]}}